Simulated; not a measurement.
{"formula": "BiCdO2Cl", "space_group": "P2_1/m", "property": "the gap's shift by zero-point motion and by warming, and its slope", "method": {"name": "the gap with temperature, starting from the crystal as relaxed in r²SCAN+rVV10", "program": "VASP 6.6.1; our DFT code; the learned potential PET-OMAD; the learned potential PET-MAD", "settings": {"functional": "r2SCAN"}, "run_in": "r²SCAN", "in_general": "Second-order perturbation theory (Allen, Heine and Cardona, non-adiabatic) shifts the ground state's band edges by PBEsol's or r²SCAN's harmonic phonons, corrected for long polar waves. Thermal expansion comes from a learned potential, which relaxes the crystal itself, and its effect from the ground state's method. Anharmonicity, spin–orbit coupling and excitons are omitted. PBE's zero-point shifts mostly lie within 25% of measured ones (Miglio and others, 2020), and slopes are usually too gentle. A run that names no functional takes r²SCAN where the tool allows that for the crystal, and otherwise PBEsol. In our tests on 15 crystals, r²SCAN's zero-point shifts were 40% over measured ones at the median. PBEsol's shifts are ABINIT's or Quantum ESPRESSO 7.5's, with our own pseudopotentials. r²SCAN's are VASP's, from displaced supercells. Our scripts join the sums and work out α, the expansion, supercells' force constants and, outside ABINIT, the longest waves."}, "caution": "Some of these results are doubtful; see the notes after them.", "structure": {"cell": {"a": 6.035, "b": 4.132, "c": 7.586, "beta": 101.66}, "sites": [["Bi", "2e", 0.193, 0.25, 0.406], ["Cd", "2e", 0.1616, 0.25, 0.9083], ["O", "2e", 0.956, 0.25, 0.5921], ["O", "2e", 0.9876, 0.25, 0.1467], ["Cl", "2e", 0.5448, 0.25, 0.8171]], "relaxed_in": "r²SCAN+rVV10", "starting_structure": "a measured one from the Crystallography Open Database"}, "values": {"zero-point_shift_of_the_gap_with_r²SCAN's_phonons_in_meV": null, "shift_of_the_gap_at_300_K_from_the_static_crystal's_with_r²SCAN's_phonons_in_meV": null, "change_of_the_gap_with_temperature_near_300_K_with_r²SCAN's_phonons_in_meV/K": null, "change_of_the_gap_with_temperature_near_300_K_at_a_fixed_lattice_with_r²SCAN's_phonons_in_meV/K": -0.972, "zero-point_shift_of_the_gap_at_a_fixed_lattice_with_r²SCAN's_phonons_in_meV": -320, "shift_of_the_gap_at_300_K_at_a_fixed_lattice_with_r²SCAN's_phonons_in_meV": -514, "band_gap_at_300_K_with_r²SCAN's_phonons_in_eV": null, "Fröhlich_coupling_α_of_the_more_strongly_coupled_carrier_with_r²SCAN's_phonons": 4.2}, "notes_on_the_results": {"notes": ["The gap with temperature, by the non-adiabatic theory of Allen, Heine and Cardona in VASP, with r²SCAN's electrons and harmonic phonons in the ground state's own cell. Between the ground state's band edges this calculation has a gap of 3.51 eV.", "At a fixed lattice, zero-point motion moves the valence edge (at a point near k = (0.19, 0, 0.23)) by +188 meV and the conduction edge (at the zone-boundary point k = (0, 0, 0.5)) by −132, and so the gap by −320. At 300 K these are +296, −218 and −514 meV.", "For comparison, the long-range field of polar phonons alone would bind a hole by 168 meV (α = 4.2, with ⟨√m⟩² = 2 electron masses), and an electron by 99 meV (α = 2.5, with ⟨√m⟩² = 0.68 electron masses). That is Fröhlich's αħω, with ε∞ = 4.5, ε₀ = 14.7 and a mean polar phonon of 40 meV. The Born charges and ε∞ are by perturbation theory in our DFT code, with r²SCAN.", "The phonons' mean energy is 29 meV. The atoms' root mean square displacements along one axis at 0 and 300 K are, in pm: O 5.8 and 10.7; Cl 6.4 and 14.4; Cd 4.0 and 10.3; Bi 3.2 and 9.6.", "The crystal distorts, or has imaginary modes at rest or under a slight strain, in the learned potential PET-OMAD, which relaxes the structure in place of DFT. The thermal expansion is left out, since in the learned potential PET-MAD, which relaxes the structure in place of DFT, the crystal's phonons, averaged over its pulls and pushes, have an imaginary mode of 23i cm⁻¹. It may be unstable, or turn so under a slight strain, but a potential can also invent such a mode.", "Without the expansion there are no totals. At a fixed lattice, the gap changes by −0.972 meV/K near 300 K.", "The phonons were calculated in one supercell, of 80 atoms and with one wave vector for its electrons, and interpolated to a mesh of 12×18×12, with a correction for longer polar waves. Halving that mesh moves the shifts at 0 and 300 K by 19 and 8 meV, and the slope by 0.03 meV/K. The sum's broadening, of 20 meV, makes the polar phonons' part of the slope a tenth or two too steep. A few long sound waves come out imaginary or next to zero from the interpolation, and the imaginary ones are left out. Spin–orbit coupling is left out, which with Bi can change an edge and its shift."]}, "run_times": {"this_calculation": ["Our DFT code, r²SCAN single point (10 atoms, 48 k-points): 11 s on 4 vCPUs (Intel Xeon).", "Our DFT code, r²SCAN DFPT permittivity and Born charges with their ground state (10 atoms, 48 k-points, 48-point k-mesh for the density and further k-points of its own for the field's response): 30 s on 16 vCPUs (Intel Xeon).", "The learned potential PET-OMAD, relaxation, and quasi-harmonic phonons in supercells (10-atom unit cell): 87 s on 4 vCPUs (Intel Xeon).", "The learned potential PET-MAD, relaxation, and quasi-harmonic phonons in supercells (10-atom unit cell): 1.9 min on 4 vCPUs (Intel Xeon).", "Our DFT code, r²SCAN+rVV10 single point with band energies, 6 runs (10 atoms, 48 k-points): from 4 s (bands at 5 k-points) to 8 s (bands at 60 k-points) on 4 vCPUs (AMD EPYC), summing to 35 s."]}}